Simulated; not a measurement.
{"formula": "K2LiCdBr5", "space_group": "Cmc2_1", "property": "orbital make-up of the electronic states", "method": {"name": "r²SCAN+rVV10, with Löwdin's projections of the states", "program": "our DFT code", "known_error": "In our tests on 61 crystals, our DFT code and VASP agreed within 0.05 eV on a centre and 1 point on a share nine times in ten, but another choice of orbitals often changes a share by 10 to 60% of itself, and typically moves a centre by 0.1 eV, or by 0.3 for an early metal's d and 0.7 for a metal's p."}, "notes": ["Our DFT code projects the states on free atoms' orbitals, made orthogonal by Löwdin's method, and our own script averages over energy, so counts and shares are approximate.", "A shell's centre is the mean energy of the middle 80% of its filled states, over all its element's atoms, and its marks are the means around their 10% and 90% points. Its count includes its share of the bonds, so a formally empty shell has one too.", "In our tests against measurement (in arXiv:1505.05245 and arXiv:2007.11150), r²SCAN put the d states of Zn and Cd 1.6 to 3.2 eV too high.", "Energies are from the valence-band top, and states are counted down to −17 eV. A shell may have gaps between its marks, so its centre is a mean and needn't be a level. Weight in a distant band can pull a mark far out, and the centre too.", "The shares of the highest filled and the lowest empty state are means over any states that are degenerate with them. Those within 0.3 eV can differ, since a flatter band nearby can outweigh that state.", "These states are calculated without spin–orbit coupling, which would split Br 4p.", "The remaining notes are on the crystal's structure and ground state.", "The gap of a halide in r²SCAN+rVV10 is typically 25 to 35% too narrow, by our tests."], "caution": "Some of these results are doubtful; see the notes after them.", "values": {"filled_shells": {"K 3p": {"electrons_per_atom": 6.0, "centre_eV": -11.67, "lower_mark_eV": -11.8, "upper_mark_eV": -11.5}, "Cd 4d": {"electrons_per_atom": 10.0, "centre_eV": -7.02, "lower_mark_eV": -7.1, "upper_mark_eV": -6.9}, "Br 4p": {"electrons_per_atom": 5.7, "centre_eV": -1.06, "lower_mark_eV": -2.5, "upper_mark_eV": -0.2}}, "shares_within_0.3_eV_of_the_valence_band_top_percent": {"Br 4p": 98, "Cd 4d": 1, "the rest": 1}, "shares_within_0.3_eV_of_the_conduction_band_bottom_percent": {"Br 4p": 20, "the rest": 80}, "shares_of_the_highest_filled_state_percent": {"Br 4p": 99, "the rest": 1}, "shares_of_the_lowest_empty_state_percent": {"Br 4p": 17, "the rest": 83}}, "structure": {"cell": {"a": 4.238, "b": 18.524, "c": 13.367}, "sites": [["K", "4a", 0, 0.1068, 0], ["K", "4a", 0, 0.1284, 0.3716], ["Li", "4a", 0, 0.4412, 0.2432], ["Cd", "4a", 0, 0.2092, 0.6616], ["Br", "4a", 0, 0.0607, 0.6429], ["Br", "4a", 0, 0.2842, 0.0214], ["Br", "4a", 0, 0.3062, 0.3052], ["Br", "4a", 0, 0.3534, 0.6812], ["Br", "4a", 0, 0.5018, 0.4036]], "relaxed_in": "r²SCAN+rVV10", "starting_structure": "a calculated one from the Alexandria database"}, "ground_state": {"method": "r²SCAN+rVV10", "program": "our DFT code", "energy_above_hull_meV_per_atom": 9, "magnetic_order": "none"}, "notes_on_the_results": {"notes": ["The highest energy at which K 3p holds most of the states is −11.43 eV, and the next band begins 4.20 eV above that.", "The rest of the states lies in shells that aren't named, such as most elements' outer s, or in no orbital, as between the atoms. At the conduction-band bottom it is so large that the named shells are a poor description. Most metals' empty p shells aren't projected on, so their neighbours' counts and shares take in part of that weight."]}, "run_times": {"this_property": ["Our DFT code, r²SCAN+rVV10 single point with density of states (18 atoms, 108 k-points, 980-point k-mesh for the density of states): 3.5 min on 16 vCPUs (Intel Xeon)."]}}